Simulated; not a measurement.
{"formula": "TlAg2PbF8", "space_group": "P2/m", "property": "band gap", "method": {"name": "HSE06, without phonons or spin–orbit coupling", "program": "dft", "known_error": "We have no test on such magnets, and in our tests on 44 magnetic insulators of 3d metals HSE06 missed the measured gap by 0.7 eV on average."}, "notes": ["Spin–orbit coupling, which is left out, may narrow or close this gap.", "In our tests on 186 insulators with lead, it took 0.3 eV off the gap in the median, and up to 1.4.", "HSE06 with spin–orbit coupling isn't set up here for magnets.", "Coordinates of k are in the reciprocal axes of the conventional cell.", "The remaining notes are on the crystal's structure and ground state.", "Without a U, r²SCAN can turn an insulating oxide or halide with moments into a metal.", "r²SCAN can give a metal moments that are too large, or that the real one lacks, and can choose the wrong order."], "caution": "The crystal's structure or ground state is in some doubt; see the notes after the results.", "structure": {"cell": {"a": 5.558, "b": 4.101, "c": 7.741, "beta": 93.87}, "sites": [["Tl", "1a", 0, 0, 0], ["Ag", "2n", 0.4966, 0.5, 0.2453], ["Pb", "1c", 0, 0, 0.5], ["F", "2m", 0.2404, 0, 0.2391], ["F", "2m", 0.244, 0, 0.79], ["F", "2n", 0.2327, 0.5, 0.0166], ["F", "2n", 0.2644, 0.5, 0.5186]], "relaxed_in": "r²SCAN", "starting_structure": "a calculated one from the Alexandria database"}, "values": {"band_gap_eV": 0.19, "gap_type": "direct", "valence_top_at": "zone-boundary point k = (0.5, 0, −0.5)", "conduction_bottom_at": "zone-boundary point k = (0.5, 0, −0.5)", "least_direct_gap_eV": 0.19, "band_gap_with_spin_orbit_eV": null, "sizes_of_the_largest_moments_within_atomic_spheres_μB": {"Ag": 0.34}}, "ground_state": {"method": "r²SCAN", "program": "dft", "energy_above_hull_meV_per_atom": 33, "band_gap_eV": 0.0, "band_gap_with_spin_orbit_eV": 0.0, "magnetic_order": "ferromagnetic", "kind_of_order_is_decided_in_this_method": false}, "notes_on_the_results": {"notes": ["Both edges belong to the minority spin.", "The valence bands are as high at a point near k = (0.5, 0.19, −0.5), to within 0.01 eV.", "The remaining notes are on the crystal's structure and ground state.", "The magnetic order is undecided, since the lowest states are too close to rank with confidence.", "The ground state's Fermi level lies about 0.2 eV below a gap of about 1.2 eV, with 1 hole between them for every 12 atoms."]}, "run_times": {"this_property": ["HSE06 single point with band energies, 3 runs (12 atoms, 105 k-points, spin-polarised): from 52 s (bands at 7 k-points) to 1.8 min (bands at 16 k-points) on 16 vCPUs, summing to 4.3 min.", "PBEsol+U single point, 2 runs (12 atoms, 18 k-points, spin-polarised): 7 to 9 s each on 4 vCPUs (Intel Xeon).", "PBEsol+U search for the lowest filling of the orbitals (12 atoms, 18 k-points, spin-polarised, light settings): 8 s on 4 vCPUs (Intel Xeon).", "Together these used 70 vCPU-minutes."]}}